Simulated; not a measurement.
{"formula": "Pb5(AsO4)3Cl", "space_group": "P6_3/m", "property": "band gap under pressure", "method": {"name": "r²SCAN, from cells of slightly less and more volume with the shape and atoms relaxed, at 0 K", "program": "dft", "known_error": "In our tests of r²SCAN on nine mostly stiff crystals without moments, the gap's dE/d ln V was on average 1.0 eV from the measured one and its dE/dP 7 meV per GPa, though a soft crystal's error per GPa can be many times that."}, "notes": ["The slopes leave out spin–orbit coupling, which can change them.", "The remaining notes are on the crystal's structure and ground state.", "The gap in r²SCAN is typically 20 to 30% too narrow, by our tests.", "With spin–orbit coupling a gap in r²SCAN is usually too narrow, so it needn't be nearer the real one than the gap without."], "caution": "Some of these results are doubtful; see the notes after them.", "values": {"gap_slope_with_pressure_meV_per_GPa": -22.4, "gap_slope_with_log_volume_eV": 1.19, "least_direct_gap_slope_with_log_volume_eV": 0.99, "hydrostatic_bulk_modulus_GPa": 53.1}, "structure": {"cell": {"a": 10.334, "c": 7.372}, "sites": [["Pb", "4f", "1/3", "2/3", 0.0062], ["Pb", "6h", 0.2561, 0.0159, 0.25], ["As", "6h", 0.4102, 0.382, 0.25], ["O", "6h", 0.1585, 0.662, 0.25], ["O", "6h", 0.5185, 0.1198, 0.25], ["O", "12i", 0.092, 0.3594, 0.5673], ["Cl", "2b", 0, 0, 0]], "relaxed_in": "r²SCAN", "starting_structure": "a measured one from the Crystallography Open Database"}, "ground_state": {"method": "r²SCAN", "program": "dft", "energy_above_hull_meV_per_atom": 0, "band_gap_eV": 3.57, "band_gap_with_spin_orbit_eV": 3.24, "magnetic_order": "none"}, "notes_on_the_results": {"notes": ["With 2% less and more volume (steps of 0.02 in ln V), and the shape and atoms relaxed, the pressure changes by +1.15 and −0.98 GPa, which is a bulk modulus of 53.1 GPa. Each 1% of volume changes a by 0.42% and c by 0.15%.", "The r²SCAN gap changes by −23 meV when squeezed and by +24 meV when stretched, so dE/d ln V is 1.19 eV and dE/dP is −22.4 meV per GPa.", "The least direct gap changes by −20 meV when squeezed and by +19 meV when stretched, so its dE/d ln V is 0.99 eV and its dE/dP is −18.7 meV per GPa.", "Its elastic constants didn't settle whether the structure is mechanically stable, and these results are for it with its symmetry kept.", "A slope of under 1 eV in the volume is within the method's error, so even its sign is unsure.", "The remaining notes are on the crystal's structure and ground state.", "The ground state's band edges weren't searched for again with spin–orbit coupling, so its gap with that may be too wide."]}, "run_times": {"this_property": ["r²SCAN relaxation in a fixed cell, 5 runs (42 atoms, 80 k-points): from 17 s (1 step) to 45 s (6 steps) on 16 vCPUs (AMD EPYC), summing to 2.5 min.", "r²SCAN single point with band energies, 3 runs (42 atoms, 3×3×3 k-mesh, bands at 24 k-points): 17 to 18 s each on 16 vCPUs (AMD EPYC), summing to 52 s.", "Together these used 54 vCPU-minutes."]}}